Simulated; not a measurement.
{"conductor": "W (bcc)", "space_group": "Im-3m (229)", "shape": "a free-standing (110) film", "atoms_in_the_bare_cut's_repeat": "W5", "cover_on_the_upper_face": "N", "nominal_thickness_nm_at_r²SCAN's_lattice": 1.12, "series": ["The (110) films of W (bcc), with N on the upper face", "Covers on the 1.12 nm (110) film of W (bcc)"], "about": "The ballistic conductance counts the channels that are open along the current, with the atoms at rest. It's the most that this perfect periodic structure could pass, with ideal contacts, and isn't a resistivity: a real line conducts far less once it's longer than a mean free path, and roughness can scatter its surface's states most.", "method": "Plane-wave PAW DFT in VASP, in r²SCAN, PBEsol, RPBE and PBEsol+SOC, at 450 eV, with the datasets N and W_sv, about 13 Å of vacuum and no dipole correction. The structure is r²SCAN's, and in PBEsol and RPBE it's scaled evenly to that method's own bulk volume, without being relaxed again. PBEsol+SOC adds spin–orbit coupling to PBEsol's converged potential, without further self-consistency. The self-consistent run, which gives the work function, has a Gaussian smearing of 0.06 eV, and k-points that span 60 Å or more. In its fixed potential we took the bands and their slopes at 165 k-points in r²SCAN. Our own script then continued each level linearly across its cell of that mesh, found the chemical potential at 300 K, and averaged the number of open channels over the electrons' energies. The bulk's values are calculated likewise, along the same direction. The nominal thickness is that of a layer that holds the conductor's atoms at the bulk's mean volume for an atom. The adsorption energy is over the bare film and half of a molecule of N2, at 0 K and with no zero-point energy, so a negative one binds. 1 fΩ m² is 10⁻¹⁵ Ω m², and one quantum is 77.5 µS.", "structure_found_by": "It's a flat cut through the crystal. It keeps r²SCAN's bulk lattice along its plane, in the shortest repeat. PBEsol relaxed all its atoms, both as cut and from a shaken start with no symmetry. The shaken one ended no lower, to within 4 meV, so r²SCAN then relaxed the other. Longer repeats and other packings weren't searched, so it needn't be the lowest form, and a real film might reconstruct or break up. One N atom in each 2 of those repeats was then set on the upper face at 6 places in turn, and the whole film was shaken and relaxed in PBEsol. Those ended up to 0.00 eV apart, and r²SCAN relaxed the lowest, in any symmetry that it nearly had and that cost it no energy. Other coverages, other orders and starts beneath the face weren't tried. The cover has one atom in every 2 repeats of the bare film, or 7.0 per nm². It's perfectly ordered, so it changes the bands but scatters nothing. Its atoms lie 3.2 Å apart, in rows that are 4.5 Å apart and run at 55° to [1-1-1] and 0° to [001]. r²SCAN's relaxation has 0.1 eV of smearing, and k-points that span 40 Å or more. With those it also tried a start with parallel moments and one with mixed signs. No moment of 0.1 μB stayed that lowers the cell by 3 meV, so the final runs start with no spin.", "tests": "Our sums gave free electrons' exact conductance within 1% in one, two and three dimensions, but they can miscount at a node or a small gap, usually upwards, unless the mesh there is very fine. Several metals' bulk conductances are within about 1% of those that a second code, our DFT code, gave by another method, and CoSi's and CuAl2's within 3%. A finer mesh moved most tested bulks' by at most about 1%. In seven films, of Cu, Ru, Mo, NiAl, MoP, CoSi and NbAs, a cutoff of 600 eV, 5 Å more vacuum, denser k-points or a finer mesh for the bands moved r²SCAN's conductance by at most 1.1%, its excess energy by 0.4% and its work function by 0.03 eV (0.7%). ", "lab_check": "The conductance hasn't been checked against measurements. The work functions missed our check, on 24 clean faces of ten elements, in films of 1.5 nm or more, against Derry, Kern and Worth's recommended values (as arXiv:1902.07811 quotes them). On average r²SCAN's were 0.28 eV (5.9%) off, PBEsol's 0.20 eV (4.2%) and RPBE's 0.41 eV (8.7%), mostly too low, where our mark was 5%. Their changes between faces were 38 to 43% off, against a mark of 35%, though about 89% had the right sign.", "results": {"r²SCAN": {"ballistic_conductance_along": {"[1-1-1]": {"in_quanta_of_2e2_over_h_per_nm_of_width": 11.7, "per_area_of_the_cross_section_per_fOhm_m2": 0.811, "the_bulk's_per_fOhm_m2": 0.834, "over_the_bulk's": 0.973, "over_the_bare_film's": 0.715, "quanta_with_the_chemical_potential_shifted_by_eV": {"-0.2": 11.5, "-0.1": 11.7, "+0.1": 11.1, "+0.2": 11.4}, "conductivity_over_the_bulk's_if_all_states_had_one_lifetime": 0.656}, "[001]": {"in_quanta_of_2e2_over_h_per_nm_of_width": 12.3, "per_area_of_the_cross_section_per_fOhm_m2": 0.852, "the_bulk's_per_fOhm_m2": 0.875, "over_the_bulk's": 0.973, "over_the_bare_film's": 0.699, "quanta_with_the_chemical_potential_shifted_by_eV": {"-0.2": 12.1, "-0.1": 12.3, "+0.1": 10.9, "+0.2": 10.5}, "conductivity_over_the_bulk's_if_all_states_had_one_lifetime": 0.649}}, "density_of_states_at_the_chemical_potential_per_eV_and_atom_of_the_conductor": 0.561, "the_bulk's_density_of_states": 0.37, "mean_of_the_two_faces'_work_functions_eV": 5.25, "adsorption_energy_eV_per_atom": -1.77}, "PBEsol": {"lengths_scaled_by": 0.9949, "ballistic_conductance_along": {"[1-1-1]": {"in_quanta_of_2e2_over_h_per_nm_of_width": 12.4, "per_area_of_the_cross_section_per_fOhm_m2": 0.862, "the_bulk's_per_fOhm_m2": 0.953, "over_the_bulk's": 0.904, "over_the_bare_film's": 0.703, "quanta_with_the_chemical_potential_shifted_by_eV": {"-0.2": 12.2, "-0.1": 12.6, "+0.1": 12.1, "+0.2": 13.1}, "conductivity_over_the_bulk's_if_all_states_had_one_lifetime": 0.618}, "[001]": {"in_quanta_of_2e2_over_h_per_nm_of_width": 12.6, "per_area_of_the_cross_section_per_fOhm_m2": 0.876, "the_bulk's_per_fOhm_m2": 0.989, "over_the_bulk's": 0.885, "over_the_bare_film's": 0.683, "quanta_with_the_chemical_potential_shifted_by_eV": {"-0.2": 12.5, "-0.1": 12.8, "+0.1": 11.4, "+0.2": 11.7}, "conductivity_over_the_bulk's_if_all_states_had_one_lifetime": 0.607}}, "density_of_states_at_the_chemical_potential_per_eV_and_atom_of_the_conductor": 0.604, "the_bulk's_density_of_states": 0.442, "mean_of_the_two_faces'_work_functions_eV": 5.27, "adsorption_energy_eV_per_atom": -1.86}, "RPBE": {"lengths_scaled_by": 1.008, "ballistic_conductance_along": {"[1-1-1]": {"in_quanta_of_2e2_over_h_per_nm_of_width": 11.8, "per_area_of_the_cross_section_per_fOhm_m2": 0.809, "the_bulk's_per_fOhm_m2": 0.862, "over_the_bulk's": 0.939, "over_the_bare_film's": 0.702, "quanta_with_the_chemical_potential_shifted_by_eV": {"-0.2": 11.4, "-0.1": 11.8, "+0.1": 11.3, "+0.2": 11.9}, "conductivity_over_the_bulk's_if_all_states_had_one_lifetime": 0.62}, "[001]": {"in_quanta_of_2e2_over_h_per_nm_of_width": 12.1, "per_area_of_the_cross_section_per_fOhm_m2": 0.832, "the_bulk's_per_fOhm_m2": 0.901, "over_the_bulk's": 0.923, "over_the_bare_film's": 0.693, "quanta_with_the_chemical_potential_shifted_by_eV": {"-0.2": 12.0, "-0.1": 12.3, "+0.1": 10.6, "+0.2": 10.8}, "conductivity_over_the_bulk's_if_all_states_had_one_lifetime": 0.622}}, "density_of_states_at_the_chemical_potential_per_eV_and_atom_of_the_conductor": 0.632, "the_bulk's_density_of_states": 0.428, "mean_of_the_two_faces'_work_functions_eV": 5.05, "adsorption_energy_eV_per_atom": -1.36}, "PBEsol+SOC": {"lengths_scaled_by": 0.9949, "ballistic_conductance_along": {"[1-1-1]": {"in_quanta_of_2e2_over_h_per_nm_of_width": 11.5, "per_area_of_the_cross_section_per_fOhm_m2": 0.8, "the_bulk's_per_fOhm_m2": 0.869, "over_the_bulk's": 0.92, "over_the_bare_film's": 0.713, "quanta_with_the_chemical_potential_shifted_by_eV": {"-0.2": 11.3, "-0.1": 11.4, "+0.1": 11.5, "+0.2": 11.5}, "conductivity_over_the_bulk's_if_all_states_had_one_lifetime": 0.614}, "[001]": {"in_quanta_of_2e2_over_h_per_nm_of_width": 11.3, "per_area_of_the_cross_section_per_fOhm_m2": 0.787, "the_bulk's_per_fOhm_m2": 0.89, "over_the_bulk's": 0.884, "over_the_bare_film's": 0.701, "quanta_with_the_chemical_potential_shifted_by_eV": {"-0.2": 11.8, "-0.1": 11.6, "+0.1": 10.9, "+0.2": 10.5}, "conductivity_over_the_bulk's_if_all_states_had_one_lifetime": 0.616}}, "density_of_states_at_the_chemical_potential_per_eV_and_atom_of_the_conductor": 0.589, "the_bulk's_density_of_states": 0.411}}, "agreement_on_the_conductance_per_area": {"[1-1-1]": {"range_across_methods_as_percent_of_their_mean": 8, "it_is": "within 3% of the bulk's in at least one method"}, "[001]": {"range_across_methods_as_percent_of_their_mean": 11, "it_is": "within 3% of the bulk's in at least one method"}}, "inside_the_film": {"about": "In r²SCAN. The shares of the conductance along [1-1-1] weigh each state by its projections on the atoms' spheres, which favour d orbitals.", "layers": 5, "spacings_of_the_top_layers_in_the_bulk_and_here_A": [[2.244, 2.234], [2.244, 2.243], [2.244, 2.25]], "the_cover": {"atoms_per_nm2": 7.0, "height_over_the_conductor's_highest_atom_A": 1.06, "bonds_within_1.25_times_its_shortest_A": {"W": [1.99, 1.99, 2.04]}, "percent_of_the_conductance": 2.4}, "percent_of_the_conductance_by_layer_from_the_top": [["W2", 21.7], ["W2", 13.4], ["W2", 14.4], ["W2", 14.5], ["W2", 33.5]]}, "structure_in_r²SCAN": {"repeat_A": [[1.8318, 2.5906, 0.0], [-3.6636, 2.5906, 0.0]], "currents'_directions": {"[1-1-1]": [1.0, 0.0, 0.0], "[001]": [0.577, 0.816, 0.0]}, "atoms_A": [["W", -0.051, 0.012, 7.605], ["W", 0.867, 1.306, 9.766], ["W", -0.051, 0.011, 12.02], ["W", 0.879, 1.297, 14.245], ["W", -0.062, 0.02, 16.581], ["W", -0.968, 2.603, 7.599], ["W", -0.051, 3.898, 9.768], ["W", -0.966, 2.601, 12.013], ["W", -0.047, 3.895, 14.274], ["W", -0.949, 2.59, 16.407], ["N", 0.381, 1.649, 17.639]]}, "run_times": ["r²SCAN relaxation of a bulk crystal, in VASP, 2 runs (1 atoms): 13 to 32 s each on 16 vCPUs (AMD EPYC, Intel Xeon).", "r²SCAN bands of a bulk crystal, in VASP (1 atoms): 272 s on 16 vCPUs (AMD EPYC).", "PBEsol relaxation of a bulk crystal, in VASP, 2 runs (1 atoms): 5 to 12 s each on 16 vCPUs (AMD EPYC).", "PBEsol bands of a bulk crystal, in VASP (1 atoms): 67 s on 16 vCPUs (Intel Xeon).", "RPBE relaxation of a bulk crystal, in VASP, 2 runs (1 atoms): 11 to 16 s each on 16 vCPUs (AMD EPYC, Intel Xeon).", "RPBE bands of a bulk crystal, in VASP (1 atoms): 48 s on 16 vCPUs (Intel Xeon).", "PBEsol bands with spin–orbit coupling of a bulk crystal, in VASP (1 atoms): 193 s on 16 vCPUs (Intel Xeon).", "PBEsol relaxation of a film, in VASP, 9 runs (5 to 11 atoms): 92 to 2,013 s each on 16 vCPUs (AMD EPYC, Intel Xeon).", "r²SCAN relaxation of a film, in VASP, 2 runs (5 to 11 atoms): 196 to 990 s each on 16 vCPUs (AMD EPYC).", "r²SCAN single point of a film, in VASP, 5 runs (5 to 11 atoms): 135 to 898 s each on 16 vCPUs (AMD EPYC, Intel Xeon).", "r²SCAN bands of a film, in VASP, 2 runs (5 to 11 atoms): 1,572 to 1,757 s each on 16 vCPUs (AMD EPYC).", "r²SCAN single point of a bulk crystal, in VASP (1 atoms): 51 s on 16 vCPUs (Intel Xeon).", "PBEsol bands of a film, in VASP, 2 runs (5 to 11 atoms): 620 to 1,158 s each on 16 vCPUs (AMD EPYC).", "PBEsol single point of a bulk crystal, in VASP (1 atoms): 38 s on 16 vCPUs (Intel Xeon).", "RPBE bands of a film, in VASP, 2 runs (5 to 11 atoms): 706 to 1,035 s each on 16 vCPUs (AMD EPYC).", "RPBE single point of a bulk crystal, in VASP (1 atoms): 40 s on 16 vCPUs (Intel Xeon).", "PBEsol bands with spin–orbit coupling of a film, in VASP, 2 runs (5 to 11 atoms): 2,676 to 3,129 s each on 16 vCPUs (AMD EPYC, Intel Xeon).", "PBEsol relaxation of a film, in VASP, which ended unfinished (11 atoms): 2,415 s on 16 vCPUs (AMD EPYC).", "r²SCAN relaxation of a molecule, in VASP, 2 runs (2 atoms): 21 to 35 s each on 16 vCPUs (AMD EPYC).", "r²SCAN single point of a molecule, in VASP (2 atoms): 20 s on 16 vCPUs (AMD EPYC).", "PBEsol single point of a film, in VASP (5 atoms): 66 s on 16 vCPUs (Intel Xeon).", "PBEsol relaxation of a molecule, in VASP, 2 runs (2 atoms): 8 to 25 s each on 16 vCPUs (AMD EPYC, Intel Xeon).", "PBEsol single point of a molecule, in VASP (2 atoms): 11 s on 16 vCPUs (AMD EPYC).", "RPBE single point of a film, in VASP (5 atoms): 89 s on 16 vCPUs (AMD EPYC).", "RPBE relaxation of a molecule, in VASP, 2 runs (2 atoms): 7 to 18 s each on 16 vCPUs (AMD EPYC, Intel Xeon).", "RPBE single point of a molecule, in VASP (2 atoms): 19 s on 16 vCPUs (AMD EPYC)."]}